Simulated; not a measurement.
{"subject": "Diffusion of Sc along the Σ11 (113)[1-10] symmetric tilt boundary of Ir (fcc)", "series": ["Solutes and the host's own atoms diffusing along the Σ11 (113)[1-10] symmetric tilt boundary of Ir (fcc), in which the moving element changes", "Diffusion of Sc along grain boundaries of Ir (fcc), in which the boundary changes", "Diffusion of Sc along the Σ11 (113)[1-10] symmetric tilt boundary of metals, in which the host changes"], "method": "Plane-wave PAW r²SCAN, at a cutoff of 570 eV, with no spin–orbit coupling, zero-point energy, tunnelling or entropy. The periodic cell has 154 sites and one defect, 9.0 Å from its images. Its size is fixed, as are the atoms at its second boundary, 12.9 Å away. The perfect crystal's cell has 108 sites, and meshes that are about as dense. A learned potential proposed the defect's forms and the hops between them, some of several atoms at once, within about 4.5 Å of the boundary. An optimiser of ours then relaxed on r²SCAN's forces the forms that might be lowest, and the forms and saddles of the lowest routes, aiming at 0.03 eV/Å, on 4 k-points and with a Gaussian smearing of 0.25 eV. Those runs had no spin. It passed by those of the host's hops that the potential, corrected by the case's DFT results, put about 0.3 eV or more under their route's top. Hops in which atoms pass from site to site in a ring round the cell were left out. Each relaxed hop was traced from end to end, in steps that move no atom by more than about 1 Å, so a short one may have no points but its ends and its top. No frequencies were calculated. Each energy is a single point on 28 k-points, with a search for lower electronic states, extrapolated from a smearing of 0.15 eV. There the program solves a few k-points and interpolates to the rest, and the search's trials take a coarser mesh. The other methods are such single points on r²SCAN's deciding structures, on 28 k-points, scaled to their own volume of Ir: PBEsol (330 eV, lengths × 0.9959) and RPBE (330 eV, lengths × 1.011). Lengths, charges and moments are r²SCAN's. A route is a chain of hops that carries Sc on without end, at least partly along the named direction, and its migration barrier is its highest point over that defect's lowest form. A guest and its vacancy or extra atom travel together, within about half the cell's width, so routes on which they part are left out. Each activation energy counts from the lowest state in its own cell, so where the boundary binds the mover it can have a higher one than the crystal and still carry more. An activation energy adds the cost of forming that defect from the lowest state of Sc in the same cell, with the host's atoms taken from or given to the perfect crystal.", "known_errors": "In random cases without a gap, a second search, twice as hard and on another potential, changed the easiest direction's value by 0.03 eV on average (2% of the mean value), and by over 0.1 eV in 4 of 32, and the other direction's by 0.02 eV on average (1% of the mean value), and by over 0.1 eV in 3 of 32. In tests, mostly of metals' grain boundaries, a new search in a cell of about twice the area changed the easiest direction's value by 0.15 eV on average (8% of the mean value), and by over 0.1 eV in 7 of 12, and the other direction's by 0.13 eV on average (6% of the mean value), and by over 0.1 eV in 3 of 11. One ordered boundary or interface at 0 K isn't a real one, which is more disordered and has many routes.", "lab_check": "This sort missed its lab check, of activation energies in metals. Differences between guests in one metal were off by 0.41 eV, or 148% of their measured size. Differences between metals' self-diffusion were off by 0.50 eV, or 54% of their measured size. Most guests' measurements are of the triple product, which includes segregation, and were compared with the route's top over the guest in the perfect crystal. The median of three of our higher-energy boundaries stood for a polycrystal. Each was taken in its easiest direction, though a real polycrystal needs the harder ones too.", "clean_boundary": {"method": "r²SCAN", "crystal": "fcc", "sigma": 11, "disorientation_deg": 50.48, "energy_J_m2": 0.605, "excess_volume_A": 0.13, "work_of_separation_J_m2": 5.66, "roomiest_hole_radius_A": 2.08, "roomiest_hole_radius_in_the_bulk_A": 1.92, "repeat_in_coincidence_cells": 1, "found_by": "A search of 2,755 trials on interatomic potentials, ranked by the learned PET-MAD, varied the grains' slide, the boundary's number of atoms and its repeat, at the crystal's composition. r²SCAN relaxed the lowest candidates, and this is the lowest of those that ended soundly, or the simplest that ties with it."}, "in_the_perfect_crystal": [{"defect": "Sc on a site", "searched": {"PET-MAD": {"starts": 5, "forms": 1}, "r²SCAN": {"forms": 1}}, "forms": [{"form": "A", "Sc": {"neighbours_A": {"Ir": [2.74, 2.74, 2.74, 2.74, 2.74, 2.74, 2.74, 2.74, 2.74, 2.74, 2.74, 2.74]}, "next_atom_beyond_those_A": 3.83, "Voronoi_volume_A3": 14.5, "from_the_nearest_Ir_site_A": 0.0, "Bader_charge_e": 1.6}, "over_the_lowest_form_eV": {"r²SCAN": 0.0}}], "lowest_form_over_the_lowest_state_of_Sc_here_eV": {"r²SCAN": 0.0, "PBEsol": 0.0, "RPBE": 0.0}}, {"defect": "Sc in place of Ir, with one Ir vacancy", "searched": {"PET-MAD": {"starts": 20, "forms": 6, "paths": 14}, "r²SCAN": {"forms": 5, "paths": 2, "further_tops_looked_at": 1}}, "forms": [{"form": "A", "Sc": {"neighbours_A": {"Ir": [2.72, 2.72, 2.72, 2.72, 2.74, 2.74, 2.76, 2.76, 2.76, 2.76, 2.76, 2.8]}, "next_atom_beyond_those_A": 3.79, "Voronoi_volume_A3": 14.6, "from_the_nearest_Ir_site_A": 0.05, "Bader_charge_e": 1.61}, "emptiest_Ir_site_before_it_was_emptied": {"neighbours_A": {"Ir": [2.72, 2.72, 2.72, 2.72, 2.72, 2.72, 2.72, 2.72, 2.72, 2.72, 2.72, 2.72]}, "next_atom_beyond_those_A": 3.84, "Voronoi_volume_A3": 14.2}, "nearest_atom_to_that_site_now_A": 2.63, "Sc_to_that_A": 5.38, "over_the_lowest_form_eV": {"r²SCAN": 0.0}}, {"form": "B", "Sc": {"neighbours_A": {"Ir": [2.74, 2.74, 2.74, 2.74, 2.74, 2.74, 2.74, 2.74, 2.74, 2.74, 2.74, 2.74]}, "next_atom_beyond_those_A": 3.83, "Voronoi_volume_A3": 14.5, "from_the_nearest_Ir_site_A": 0.0, "Bader_charge_e": 1.6}, "emptiest_Ir_site_before_it_was_emptied": {"neighbours_A": {"Ir": [2.72, 2.72, 2.72, 2.72, 2.72, 2.72, 2.72, 2.72, 2.72, 2.72, 2.72, 2.72]}, "next_atom_beyond_those_A": 3.84, "Voronoi_volume_A3": 14.2}, "nearest_atom_to_that_site_now_A": 2.66, "Sc_to_that_A": 7.19, "over_the_lowest_form_eV": {"r²SCAN": 0.09}}, {"form": "C", "Sc": {"neighbours_A": {"Ir": [2.69, 2.69, 2.69, 2.69, 2.73, 2.73, 2.81, 2.81, 2.81, 2.81, 2.88]}, "next_atom_beyond_those_A": 3.66, "Voronoi_volume_A3": 16.2, "from_the_nearest_Ir_site_A": 0.18, "Bader_charge_e": 1.63}, "emptiest_Ir_site_before_it_was_emptied": {"neighbours_A": {"Ir": [2.72, 2.72, 2.72, 2.72, 2.72, 2.72, 2.72, 2.72, 2.72, 2.72, 2.72, 2.72]}, "next_atom_beyond_those_A": 3.84, "Voronoi_volume_A3": 14.2}, "nearest_atom_to_that_site_now_A": 2.54, "Sc_to_that_A": 2.54, "over_the_lowest_form_eV": {"r²SCAN": 0.14}}, {"form": "D", "Sc": {"neighbours_A": {"Ir": [2.73, 2.73, 2.74, 2.74, 2.74, 2.74, 2.74, 2.74, 2.74, 2.74, 2.76, 2.76]}, "next_atom_beyond_those_A": 3.83, "Voronoi_volume_A3": 14.5, "from_the_nearest_Ir_site_A": 0.01, "Bader_charge_e": 1.6}, "emptiest_Ir_site_before_it_was_emptied": {"neighbours_A": {"Ir": [2.72, 2.72, 2.72, 2.72, 2.72, 2.72, 2.72, 2.72, 2.72, 2.72, 2.72, 2.72]}, "next_atom_beyond_those_A": 3.84, "Voronoi_volume_A3": 14.2}, "nearest_atom_to_that_site_now_A": 2.67, "Sc_to_that_A": 4.7, "over_the_lowest_form_eV": {"r²SCAN": 0.23}}], "lowest_form_over_the_lowest_state_of_Sc_here_eV": {"r²SCAN": 1.53, "PBEsol": 1.79, "RPBE": 1.45}, "main_hops": [{"hop": 1, "between_forms": ["C", "C"], "atoms_that_move_A": [["Sc", 2.37]], "Sc_at_the_top": {"neighbours_A": {"Ir": [2.5, 2.51, 2.51, 2.51]}, "next_atom_beyond_those_A": 2.99, "Voronoi_volume_A3": 18.2, "Bader_charge_e": 1.63}, "top_over_its_two_ends_eV": {"r²SCAN": [1.13, 1.13]}, "top_over_the_lowest_form_eV": {"r²SCAN": 1.27}}, {"hop": 2, "between_forms": ["C", "D"], "atoms_that_move_A": [["Ir", 2.63]], "Ir_at_the_top": {"neighbours_A": {"Ir": [2.47, 2.48, 2.5, 2.52, 2.83, 2.93, 2.94, 3.0]}, "next_atom_beyond_those_A": 3.43, "Voronoi_volume_A3": 17.8, "Bader_charge_e": 0.04}, "top_over_its_two_ends_eV": {"r²SCAN": [2.51, 2.43]}, "top_over_the_lowest_form_eV": {"r²SCAN": 2.66}}], "lowest_route_in_any_direction": {"hops_in_a_repeat": 7, "repeat_A": 2.72, "highest_hop": 2, "migration_barrier_eV": {"r²SCAN": 2.66, "PBEsol": 2.76, "RPBE": 2.46}}}, {"defect": "Sc as an interstitial, or on a site beside an interstitial Ir atom", "not_calculated": "The learned potential put this defect's forms, and any routes that it found, over 1 eV above another's."}], "at_the_boundary": [{"defect": "Sc on a site", "searched": {"PET-MAD": {"starts": 20, "forms": 4}, "r²SCAN": {"forms": 2}}, "forms": [{"form": "A", "Sc": {"height_A": 0.0, "neighbours_A": {"Ir": [2.75, 2.75, 2.75, 2.75, 2.75, 2.75, 2.77, 2.77, 2.84, 2.84, 2.84, 2.84]}, "next_atom_beyond_those_A": 3.81, "Voronoi_volume_A3": 15.5, "from_the_nearest_Ir_site_A": 0.09, "Bader_charge_e": 1.63}, "over_the_lowest_form_eV": {"r²SCAN": 0.0}}], "lowest_form_over_the_lowest_state_of_Sc_here_eV": {"r²SCAN": 0.0, "PBEsol": 0.0, "RPBE": 0.0}}, {"defect": "Sc in place of Ir, with one Ir vacancy", "searched": {"PET-MAD": {"starts": 103, "forms": 82, "paths": 292}, "r²SCAN": {"forms": 11, "paths": 8, "further_tops_looked_at": 6}}, "forms": [{"form": "A", "Sc": {"height_A": 0.03, "neighbours_A": {"Ir": [2.57, 2.66, 2.66]}, "next_atom_beyond_those_A": 2.97, "Voronoi_volume_A3": 19.3, "from_the_nearest_Ir_site_A": 1.26, "Bader_charge_e": 1.72}, "emptiest_Ir_site_before_it_was_emptied": {"height_A": 1.29, "neighbours_A": {"Ir": [2.58, 2.67, 2.67, 2.67, 2.67, 2.68, 2.72, 2.72, 2.76, 2.76, 2.8]}, "next_atom_beyond_those_A": 3.75, "Voronoi_volume_A3": 14.6}, "nearest_atom_to_that_site_now_A": 1.33, "Sc_to_that_A": 1.33, "over_the_lowest_form_eV": {"r²SCAN": 0.0}}, {"form": "B", "Sc": {"height_A": 1.21, "neighbours_A": {"Ir": [2.55, 2.64, 2.67, 2.7, 2.72, 2.8, 2.84, 2.87, 2.88, 2.99]}, "next_atom_beyond_those_A": 3.4, "Voronoi_volume_A3": 16.9, "from_the_nearest_Ir_site_A": 0.29, "Bader_charge_e": 1.64}, "emptiest_Ir_site_before_it_was_emptied": {"height_A": 1.29, "neighbours_A": {"Ir": [2.58, 2.67, 2.67, 2.67, 2.67, 2.68, 2.72, 2.72, 2.76, 2.76, 2.8]}, "next_atom_beyond_those_A": 3.75, "Voronoi_volume_A3": 14.6}, "nearest_atom_to_that_site_now_A": 2.44, "Sc_to_that_A": 2.44, "over_the_lowest_form_eV": {"r²SCAN": 0.83}}, {"form": "C", "Sc": {"height_A": 1.21, "neighbours_A": {"Ir": [2.56, 2.7, 2.73, 2.73, 2.76, 2.76, 2.77, 2.77, 2.79, 2.8, 2.81]}, "next_atom_beyond_those_A": 3.63, "Voronoi_volume_A3": 15.3, "from_the_nearest_Ir_site_A": 0.1, "Bader_charge_e": 1.61}, "emptiest_Ir_site_before_it_was_emptied": {"height_A": 1.29, "neighbours_A": {"Ir": [2.58, 2.67, 2.67, 2.67, 2.67, 2.68, 2.72, 2.72, 2.76, 2.76, 2.8]}, "next_atom_beyond_those_A": 3.75, "Voronoi_volume_A3": 14.6}, "nearest_atom_to_that_site_now_A": 2.5, "Sc_to_that_A": 5.39, "over_the_lowest_form_eV": {"r²SCAN": 0.91}}, {"form": "D", "Sc": {"height_A": 0.05, "neighbours_A": {"Ir": [2.71, 2.72, 2.73, 2.75, 2.79, 2.79, 2.79, 2.81, 2.82, 2.82, 2.83]}, "next_atom_beyond_those_A": 3.81, "Voronoi_volume_A3": 16.4, "from_the_nearest_Ir_site_A": 0.08, "Bader_charge_e": 1.64}, "emptiest_Ir_site_before_it_was_emptied": {"height_A": 1.29, "neighbours_A": {"Ir": [2.58, 2.67, 2.67, 2.67, 2.67, 2.68, 2.72, 2.72, 2.76, 2.76, 2.8]}, "next_atom_beyond_those_A": 3.75, "Voronoi_volume_A3": 14.6}, "nearest_atom_to_that_site_now_A": 2.55, "Sc_to_that_A": 2.73, "over_the_lowest_form_eV": {"r²SCAN": 1.01}}, {"form": "E", "Sc": {"height_A": 1.2, "neighbours_A": {"Ir": [2.56, 2.73, 2.73, 2.73, 2.74, 2.75, 2.76, 2.76, 2.76, 2.76, 2.79]}, "next_atom_beyond_those_A": 3.66, "Voronoi_volume_A3": 15.1, "from_the_nearest_Ir_site_A": 0.09, "Bader_charge_e": 1.6}, "emptiest_Ir_site_before_it_was_emptied": {"height_A": 1.29, "neighbours_A": {"Ir": [2.58, 2.67, 2.67, 2.67, 2.67, 2.68, 2.72, 2.72, 2.76, 2.76, 2.8]}, "next_atom_beyond_those_A": 3.75, "Voronoi_volume_A3": 14.6}, "nearest_atom_to_that_site_now_A": 2.51, "Sc_to_that_A": 3.69, "over_the_lowest_form_eV": {"r²SCAN": 1.14}}, {"form": "F", "Sc": {"height_A": 1.13, "neighbours_A": {"Ir": [2.53, 2.69, 2.7, 2.73, 2.74, 2.77, 2.84, 2.85, 2.85, 2.86]}, "next_atom_beyond_those_A": 3.47, "Voronoi_volume_A3": 16.9, "from_the_nearest_Ir_site_A": 0.23, "Bader_charge_e": 1.62}, "emptiest_Ir_site_before_it_was_emptied": {"height_A": 0.0, "neighbours_A": {"Ir": [2.72, 2.72, 2.74, 2.74, 2.74, 2.74, 2.76, 2.76, 2.76, 2.76, 2.8, 2.8]}, "next_atom_beyond_those_A": 3.9, "Voronoi_volume_A3": 15.0}, "nearest_atom_to_that_site_now_A": 2.55, "Sc_to_that_A": 2.55, "over_the_lowest_form_eV": {"r²SCAN": 1.28}}, {"form": "G", "Sc": {"height_A": 1.2, "neighbours_A": {"Ir": [2.56, 2.73, 2.73, 2.73, 2.75, 2.76, 2.76, 2.76, 2.77, 2.77, 2.79]}, "next_atom_beyond_those_A": 3.67, "Voronoi_volume_A3": 15.2, "from_the_nearest_Ir_site_A": 0.09, "Bader_charge_e": 1.6}, "emptiest_Ir_site_before_it_was_emptied": {"height_A": 0.0, "neighbours_A": {"Ir": [2.72, 2.72, 2.74, 2.74, 2.74, 2.74, 2.76, 2.76, 2.76, 2.76, 2.8, 2.8]}, "next_atom_beyond_those_A": 3.9, "Voronoi_volume_A3": 15.0}, "nearest_atom_to_that_site_now_A": 2.66, "Sc_to_that_A": 4.71, "over_the_lowest_form_eV": {"r²SCAN": 1.33}}], "lowest_form_over_the_lowest_state_of_Sc_here_eV": {"r²SCAN": 0.61, "PBEsol": 0.85, "RPBE": 0.59}, "main_hops": [{"hop": 1, "between_forms": ["A", "E"], "atoms_that_move_A": [["Ir", 2.66], ["Sc", 1.17]], "Sc_at_the_top": {"height_A": 1.17, "neighbours_A": {"Ir": [2.51, 2.66, 2.71, 2.71, 2.73, 2.74, 2.77, 2.79, 2.8, 2.82, 2.87]}, "next_atom_beyond_those_A": 3.54, "Voronoi_volume_A3": 15.2, "Bader_charge_e": 1.6}, "top_over_its_two_ends_eV": {"r²SCAN": [2.23, 1.09]}, "top_over_the_lowest_form_eV": {"r²SCAN": 2.23}}, {"hop": 2, "between_forms": ["B", "E"], "atoms_that_move_A": [["Ir", 2.42]], "Ir_at_the_top": {"height_A": 0.05, "neighbours_A": {"Ir": [2.49, 2.56, 2.6, 2.82, 2.91, 2.98], "Sc": [2.92]}, "next_atom_beyond_those_A": 3.28, "Voronoi_volume_A3": 18.6, "Bader_charge_e": -0.02}, "top_over_its_two_ends_eV": {"r²SCAN": [1.46, 1.15]}, "top_over_the_lowest_form_eV": {"r²SCAN": 2.29}}, {"hop": 3, "between_forms": ["F", "D"], "atoms_that_move_A": [["Sc", 2.52]], "Sc_at_the_top": {"height_A": 0.66, "neighbours_A": {"Ir": [2.47, 2.49, 2.52, 2.59, 2.88, 2.92, 2.96]}, "next_atom_beyond_those_A": 3.38, "Voronoi_volume_A3": 18.7, "Bader_charge_e": 1.63}, "top_over_its_two_ends_eV": {"r²SCAN": [1.04, 1.31]}, "top_over_the_lowest_form_eV": {"r²SCAN": 2.32}}, {"hop": 4, "between_forms": ["C", "G"], "atoms_that_move_A": [["Ir", 2.76]], "Ir_at_the_top": {"height_A": 0.73, "neighbours_A": {"Ir": [2.39, 2.48, 2.49]}, "next_atom_beyond_those_A": 2.8, "Voronoi_volume_A3": 18.6, "Bader_charge_e": 0.1}, "top_over_its_two_ends_eV": {"r²SCAN": [2.27, 1.84]}, "top_over_the_lowest_form_eV": {"r²SCAN": 3.18}}], "lowest_route_along_[1-10]": {"hops_in_a_repeat": 5, "repeat_A": {"[1-10]": 2.72, "[33-2]": 0.0}, "highest_hop": 2, "migration_barrier_eV": {"r²SCAN": 2.29, "PBEsol": 2.26, "RPBE": 2.11}}, "lowest_route_along_[33-2]": {"hops_in_a_repeat": 15, "repeat_A": {"[1-10]": 1.36, "[33-2]": 4.51}, "highest_hop": 4, "migration_barrier_eV": {"r²SCAN": 3.18, "PBEsol": 3.27, "RPBE": 2.95}}}, {"defect": "Sc as an interstitial, or on a site beside an interstitial Ir atom", "not_calculated": "The learned potential put this defect's forms, and any routes that it found, over 1 eV above another's."}], "result": {"in the perfect crystal": {"carried_in_r²SCAN_by": "Sc in place of Ir, with one Ir vacancy", "activation_energy_eV": {"r²SCAN": 4.19, "PBEsol": 4.54, "RPBE": 3.91}}, "along [1-10]": {"carried_in_r²SCAN_by": "Sc in place of Ir, with one Ir vacancy", "activation_energy_eV": {"r²SCAN": 2.89, "PBEsol": 3.1, "RPBE": 2.7}}, "along [33-2]": {"carried_in_r²SCAN_by": "Sc in place of Ir, with one Ir vacancy", "activation_energy_eV": {"r²SCAN": 3.79, "PBEsol": 4.12, "RPBE": 3.54}}, "segregation_energy_eV_negative_if_bound": {"r²SCAN": -0.28, "PBEsol": -0.3, "RPBE": -0.29}, "easiest_top_over_the_lowest_state_in_the_perfect_crystal_eV": {"r²SCAN": 2.61, "PBEsol": 2.81, "RPBE": 2.41}, "easiest_direction_less_the_perfect_crystal_eV": {"r²SCAN": -1.29, "PBEsol": -1.44, "RPBE": -1.21}, "agreement": "The methods agree on the sign. In r²SCAN, PBEsol and RPBE the activation energy is lower along the boundary. They span 0.23 eV, or 16% of the largest.", "with_the_segregation_energy_counted": {"about": "That difference plus the segregation energy is the change in the activation energy of the flux of Sc, while it's dilute and in equilibrium with the perfect crystal. A strongly bound one soon fills its sites, and then gains less.", "easiest_direction_less_the_perfect_crystal_eV": {"r²SCAN": -1.57, "PBEsol": -1.73, "RPBE": -1.5}, "agreement": "The methods agree on the sign. In r²SCAN, PBEsol and RPBE that flux has a lower activation energy along the boundary. They span 0.23 eV, or 13% of the largest."}, "log10_rates": {"about": "The common logarithm of (kT/h) exp(−E/kT), per second, with that activation energy as E. The prefactor is assumed, and entropies and correlation are left out, so it may be off by a few powers of ten.", "at_100_C": {"easiest direction": {"r²SCAN": -26.1, "PBEsol": -29.0, "RPBE": -23.6, "spread": 5.4}, "perfect crystal": {"r²SCAN": -43.7, "PBEsol": -48.4, "RPBE": -39.9, "spread": 8.5}}, "at_400_C": {"easiest direction": {"r²SCAN": -8.5, "PBEsol": -10.1, "RPBE": -7.1, "spread": 3.0}, "perfect crystal": {"r²SCAN": -18.2, "PBEsol": -20.8, "RPBE": -16.1, "spread": 4.7}}}}, "structures": {"of": "Sc in place of Ir, with one Ir vacancy, at the boundary, relaxed in r²SCAN", "cell_A": [[9.5158, -4.5086, 0.0], [0.0, 9.0173, 0.0], [0.0, 0.0, 25.7641]], "boundary_at_z_A": 12.88, "symbols": "Ir Ir Ir Ir Ir Ir Ir Ir Ir Ir Ir Ir Ir Ir Ir Ir Ir Ir Ir Ir Ir Ir Ir Ir Ir Ir Ir Ir Ir Ir Ir Ir Ir Ir Ir Ir Ir Ir Ir Ir Ir Ir Ir Ir Ir Ir Ir Ir Ir Ir Ir Ir Ir Ir Ir Ir Ir Ir Ir Ir Ir Ir Ir Ir Ir Ir Ir Ir Ir Ir Ir Ir Ir Ir Ir Ir Ir Ir Ir Ir Ir Ir Ir Ir Ir Ir Ir Ir Ir Ir Ir Ir Ir Ir Ir Ir Ir Ir Ir Ir Ir Ir Ir Ir Ir Ir Ir Ir Ir Ir Ir Ir Ir Ir Ir Ir Ir Ir Ir Ir Ir Ir Ir Ir Ir Ir Ir Ir Ir Ir Ir Ir Ir Ir Ir Ir Ir Ir Ir Ir Ir Ir Ir Ir Ir Ir Ir Ir Ir Ir Ir Ir Sc", "lowest_form_A": [[0.68, 2.23, 0.0], [2.04, 0.2, 1.29], [2.04, 0.2, 24.47], [2.04, 6.74, 0.0], [3.4, 4.71, 1.29], [3.4, 4.71, 24.47], [3.4, 2.23, 0.0], [4.76, 0.2, 1.29], [4.76, 0.2, 24.47], [4.76, 6.74, 0.0], [6.12, 4.71, 1.29], [6.12, 4.71, 24.47], [6.12, 2.23, 0.0], [7.48, 0.2, 1.29], [7.48, 0.2, 24.47], [7.48, 6.74, 0.0], [8.84, 4.71, 1.29], [8.84, 4.71, 24.47], [8.84, 2.23, 0.0], [10.2, 0.2, 1.29], [10.2, 0.2, 24.47], [2.04, 2.67, 2.35], [0.68, 0.62, 3.56], [3.39, 3.07, 4.7], [2.04, 1.02, 5.88], [2.04, 3.48, 7.03], [0.69, 1.44, 8.2], [3.38, 3.89, 9.36], [2.04, 1.88, 10.58], [3.49, 2.2, 12.88], [2.04, 1.88, 15.18], [3.38, 3.89, 16.41], [0.69, 1.44, 17.57], [2.04, 3.48, 18.73], [2.04, 1.02, 19.89], [3.4, 3.07, 21.06], [0.68, 0.62, 22.2], [2.04, 2.67, 23.42], [3.4, 7.18, 2.35], [2.04, 5.13, 3.56], [4.76, 7.58, 4.7], [3.4, 5.53, 5.88], [3.4, 7.98, 7.02], [2.04, 5.94, 8.23], [4.75, 8.39, 9.33], [3.37, 6.31, 10.57], [3.42, 8.83, 11.58], [4.73, 6.76, 12.88], [3.42, 8.83, 14.19], [3.37, 6.31, 15.2], [4.75, 8.39, 16.44], [2.04, 5.94, 17.53], [3.4, 7.98, 18.74], [3.4, 5.53, 19.89], [4.76, 7.58, 21.06], [2.04, 5.12, 22.2], [3.4, 7.18, 23.42], [4.76, 2.67, 2.35], [3.4, 0.62, 3.56], [6.11, 3.07, 4.71], [4.75, 1.02, 5.87], [4.75, 3.48, 7.03], [3.39, 1.44, 8.2], [6.12, 3.89, 9.33], [4.74, 1.86, 10.53], [4.73, 4.28, 11.6], [6.14, 2.28, 12.88], [4.74, 4.28, 14.16], [4.75, 1.86, 15.23], [6.12, 3.89, 16.43], [3.39, 1.44, 17.57], [4.75, 3.48, 18.73], [4.76, 1.02, 19.89], [6.11, 3.07, 21.05], [3.4, 0.62, 22.2], [4.76, 2.67, 23.42], [6.12, 7.18, 2.35], [4.76, 5.13, 3.56], [7.49, 7.58, 4.71], [6.12, 5.53, 5.87], [6.12, 7.99, 7.02], [4.76, 5.94, 8.2], [7.48, 8.4, 9.33], [6.11, 6.34, 10.55], [6.11, 8.81, 11.59], [7.45, 6.78, 12.88], [6.11, 8.81, 14.18], [6.11, 6.34, 15.22], [7.48, 8.4, 16.43], [4.76, 5.94, 17.56], [6.12, 7.99, 18.74], [6.12, 5.53, 19.89], [7.49, 7.58, 21.05], [4.76, 5.13, 22.2], [6.12, 7.18, 23.42], [7.48, 2.67, 2.35], [6.12, 0.62, 3.56], [8.83, 3.07, 4.7], [7.48, 1.02, 5.87], [7.47, 3.48, 7.02], [6.11, 1.42, 8.2], [8.84, 3.88, 9.33], [7.48, 1.83, 10.55], [7.49, 4.3, 11.59], [8.87, 2.25, 12.88], [7.49, 4.3, 14.18], [7.49, 1.83, 15.22], [8.84, 3.88, 16.44], [6.11, 1.42, 17.57], [7.48, 3.48, 18.74], [7.48, 1.02, 19.89], [8.84, 3.07, 21.06], [6.12, 0.62, 22.2], [7.48, 2.67, 23.42], [8.84, 7.18, 2.35], [7.48, 5.13, 3.56], [10.2, 7.58, 4.7], [8.84, 5.53, 5.87], [8.84, 7.99, 7.03], [7.48, 5.93, 8.2], [10.22, 8.4, 9.36], [8.85, 6.37, 10.53], [8.86, 8.79, 11.6], [10.11, 6.71, 12.88], [8.86, 8.79, 14.16], [8.85, 6.37, 15.23], [10.22, 8.4, 16.41], [7.48, 5.93, 17.57], [8.84, 7.99, 18.73], [8.84, 5.53, 19.89], [10.2, 7.58, 21.06], [7.48, 5.13, 22.2], [8.84, 7.18, 23.42], [10.2, 2.67, 2.35], [8.83, 0.62, 3.56], [11.55, 3.07, 4.7], [10.2, 1.02, 5.88], [10.19, 3.48, 7.02], [8.84, 1.43, 8.2], [11.56, 3.89, 9.34], [10.22, 1.81, 10.57], [10.18, 4.32, 11.57], [11.56, 2.49, 12.88], [10.18, 4.32, 14.19], [10.22, 1.8, 15.2], [11.56, 3.89, 16.42], [8.84, 1.43, 17.56], [10.2, 3.48, 18.74], [10.2, 1.02, 19.89], [11.56, 3.07, 21.06], [8.84, 0.62, 22.2], [10.2, 2.67, 23.42], [2.04, 4.43, 12.85]], "top_of_the_easiest_route_A": [[0.68, 2.23, 0.0], [2.04, 0.2, 1.29], [2.04, 0.2, 24.47], [2.04, 6.74, 0.0], [3.4, 4.71, 1.29], [3.4, 4.71, 24.47], [3.4, 2.23, 0.0], [4.76, 0.2, 1.29], [4.76, 0.2, 24.47], [4.76, 6.74, 0.0], [6.12, 4.71, 1.29], [6.12, 4.71, 24.47], [6.12, 2.23, 0.0], [7.48, 0.2, 1.29], [7.48, 0.2, 24.47], [7.48, 6.74, 0.0], [8.84, 4.71, 1.29], [8.84, 4.71, 24.47], [8.84, 2.23, 0.0], [10.2, 0.2, 1.29], [10.2, 0.2, 24.47], [2.04, 2.67, 2.34], [0.68, 0.62, 3.56], [3.39, 3.07, 4.69], [2.04, 1.02, 5.87], [2.03, 3.48, 7.03], [0.68, 1.42, 8.2], [3.41, 3.9, 9.28], [2.04, 1.84, 10.53], [3.44, 2.18, 12.92], [2.17, 4.33, 14.19], [2.06, 1.87, 15.22], [3.45, 3.88, 16.45], [0.7, 1.42, 17.57], [2.05, 3.48, 18.74], [2.05, 1.02, 19.9], [3.41, 3.07, 21.07], [0.68, 0.62, 22.2], [2.04, 2.67, 23.42], [3.4, 7.18, 2.35], [2.04, 5.13, 3.56], [4.75, 7.58, 4.7], [3.4, 5.53, 5.87], [3.39, 7.99, 7.02], [2.03, 5.94, 8.22], [4.75, 8.44, 9.32], [3.42, 6.36, 10.53], [3.39, 8.84, 11.6], [4.76, 6.87, 12.88], [3.41, 8.82, 14.19], [3.42, 6.35, 15.23], [4.78, 8.4, 16.44], [2.05, 5.94, 17.57], [3.4, 7.99, 18.75], [3.41, 5.53, 19.89], [4.77, 7.58, 21.07], [2.04, 5.13, 22.2], [3.4, 7.18, 23.42], [4.76, 2.67, 2.34], [3.39, 0.62, 3.56], [6.11, 3.07, 4.7], [4.75, 1.02, 5.86], [4.77, 3.48, 6.99], [3.39, 1.45, 8.19], [6.09, 3.89, 9.33], [4.73, 1.9, 10.56], [6.16, 2.19, 12.89], [4.82, 4.38, 12.84], [4.77, 1.86, 15.24], [6.11, 3.89, 16.43], [3.41, 1.44, 17.58], [4.77, 3.48, 18.74], [4.77, 1.02, 19.9], [6.12, 3.07, 21.07], [3.4, 0.62, 22.21], [4.76, 2.67, 23.42], [6.12, 7.18, 2.35], [4.76, 5.13, 3.56], [7.48, 7.58, 4.7], [6.12, 5.53, 5.87], [6.11, 7.99, 7.01], [4.75, 5.96, 8.22], [7.46, 8.39, 9.34], [6.1, 6.35, 10.55], [6.08, 8.83, 11.59], [7.47, 6.77, 12.88], [6.13, 8.82, 14.18], [6.12, 6.34, 15.22], [7.48, 8.39, 16.43], [4.77, 5.95, 17.55], [6.13, 7.99, 18.75], [6.12, 5.53, 19.89], [7.49, 7.58, 21.06], [4.76, 5.13, 22.2], [6.12, 7.18, 23.42], [7.48, 2.67, 2.35], [6.12, 0.62, 3.56], [8.82, 3.07, 4.71], [7.47, 1.03, 5.86], [7.47, 3.48, 7.03], [6.1, 1.44, 8.19], [8.81, 3.91, 9.34], [7.46, 1.86, 10.54], [7.37, 4.3, 11.61], [8.86, 2.25, 12.88], [7.42, 4.31, 14.17], [7.48, 1.86, 15.23], [8.83, 3.89, 16.43], [6.12, 1.44, 17.59], [7.48, 3.48, 18.74], [7.48, 1.02, 19.9], [8.84, 3.07, 21.05], [6.12, 0.62, 22.21], [7.48, 2.67, 23.42], [8.84, 7.18, 2.34], [7.48, 5.13, 3.56], [10.2, 7.58, 4.71], [8.84, 5.54, 5.87], [8.82, 7.99, 7.0], [7.48, 5.94, 8.2], [10.18, 8.39, 9.32], [8.84, 6.36, 10.55], [8.82, 8.8, 11.58], [10.17, 6.77, 12.88], [8.87, 8.81, 14.16], [8.85, 6.35, 15.22], [10.21, 8.39, 16.44], [7.49, 5.94, 17.57], [8.85, 7.99, 18.74], [8.85, 5.53, 19.89], [10.21, 7.58, 21.05], [7.48, 5.13, 22.2], [8.84, 7.18, 23.42], [10.19, 2.67, 2.35], [8.83, 0.62, 3.56], [11.55, 3.07, 4.7], [10.19, 1.02, 5.88], [10.19, 3.48, 7.02], [8.82, 1.43, 8.21], [11.56, 3.86, 9.33], [10.18, 1.84, 10.55], [10.18, 4.3, 11.6], [11.57, 2.3, 12.91], [10.19, 4.3, 14.18], [10.21, 1.83, 15.22], [11.57, 3.88, 16.44], [8.84, 1.42, 17.56], [10.2, 3.48, 18.74], [10.2, 1.02, 19.89], [11.56, 3.07, 21.07], [8.84, 0.62, 22.2], [10.2, 2.67, 23.42], [2.16, 4.29, 11.64]]}, "run_times": ["search for forms and paths on the learned potential PET-MAD, 12 runs (107 to 154 atoms): 2 to 3,246 s each on 8 vCPUs (AMD EPYC, Intel Xeon).", "search for forms and paths on the learned potential PET-MAD, 2 runs (153 to 155 atoms): 819 to 10,421 s each on 16 vCPUs (AMD EPYC, Intel Xeon).", "force constants on the learned potential PET-MAD, from which DFT's optimiser starts, 7 runs (153 to 154 atoms): 51 to 273 s each on 8 vCPUs (AMD EPYC, Intel Xeon).", "r²SCAN relaxations of forms, paths and saddles in the DFT code, 8 runs (153 to 154 atoms): 34 to 81 s each on one H100.", "r²SCAN single point, with a search for lower electronic states, in the DFT code, 19 runs (107 to 154 atoms): 40 to 90 s each on one H100.", "PBEsol stresses of the perfect crystal, for its lattice, in the DFT code (1 atoms): 5 s on 16 vCPUs (AMD EPYC).", "PBEsol single point, with a search for lower electronic states, in the DFT code, 5 runs (153 to 154 atoms): 26 to 35 s each on one H100.", "RPBE stresses of the perfect crystal, for its lattice, in the DFT code (1 atoms): 5 s on 16 vCPUs (AMD EPYC).", "RPBE single point, with a search for lower electronic states, in the DFT code, 5 runs (153 to 154 atoms): 26 to 29 s each on one H100.", "r²SCAN single point, with a search for lower electronic states, in the DFT code, 2 runs (108 to 154 atoms): 49 to 67 s each on one H200.", "PBEsol single point, with a search for lower electronic states, in the DFT code (154 atoms): 23 s on one H200.", "RPBE single point, with a search for lower electronic states, in the DFT code (154 atoms): 34 s on one H200.", "r²SCAN relaxations of forms, paths and saddles in the DFT code, 7 runs (107 to 108 atoms): 397 to 956 s each on 8 vCPUs (AMD EPYC 9755).", "PBEsol single point, with a search for lower electronic states, in the DFT code, 4 runs (107 to 108 atoms): 218 to 266 s each on 8 vCPUs (AMD EPYC, AMD EPYC 9755).", "RPBE single point, with a search for lower electronic states, in the DFT code, 4 runs (107 to 108 atoms): 258 to 448 s each on 8 vCPUs (AMD EPYC, AMD EPYC 9755)."]}